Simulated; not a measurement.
{"formula": "K2LiAlF6", "space_group": "R-3m", "property": "band gap under pressure", "method": {"name": "r²SCAN, from cells of slightly less and more volume with the shape and atoms relaxed, at 0 K", "program": "dft", "known_error": "In our tests of r²SCAN on nine mostly stiff crystals without moments, the gap's dE/d ln V was on average 1.0 eV from the measured one and its dE/dP 7 meV per GPa, though a soft crystal's error per GPa can be many times that."}, "notes": ["The remaining notes are on the crystal's structure and ground state.", "The gap of a halide in r²SCAN is typically 25 to 35% too narrow, by our tests."], "values": {"gap_slope_with_pressure_meV_per_GPa": 140, "gap_slope_with_log_volume_eV": -7.3, "least_direct_gap_slope_with_log_volume_eV": -7.3, "hydrostatic_bulk_modulus_GPa": 52.1}, "structure": {"cell": {"a": 5.588, "c": 27.417}, "sites": [["K", "6c", 0, 0, 0.1276], ["K", "6c", 0, 0, 0.2814], ["Li", "6c", 0, 0, 0.4033], ["Al", "3a", 0, 0, 0], ["Al", "3b", 0, 0, 0.5], ["F", "18h", 0.1493, 0.8507, 0.4606], ["F", "18h", 0.1542, 0.8458, 0.0379]], "relaxed_in": "r²SCAN", "starting_structure": "a measured one from the Crystallography Open Database"}, "ground_state": {"method": "r²SCAN", "program": "dft", "energy_above_hull_meV_per_atom": 5, "band_gap_eV": 8.6, "magnetic_order": "none"}, "notes_on_the_results": {"notes": ["With 2% less and more volume (steps of 0.02 in ln V), and the shape and atoms relaxed, the pressure changes by +1.09 and −0.99 GPa, which is a bulk modulus of 52.1 GPa. Each 1% of volume changes a by 0.35% and c by 0.30%.", "The r²SCAN gap changes by +148 meV when squeezed and by −144 meV when stretched, so dE/d ln V is −7.30 eV and dE/dP is 140.2 meV per GPa.", "The gap stays direct, so the least direct gap has nearly the same slope.", "The remaining notes are on the crystal's structure and ground state.", "The crystal lies 5 meV per atom above another structure of this formula, a measured one (COD 6000427) in space group Fm-3m."]}, "run_times": {"this_property": ["r²SCAN relaxation in a fixed cell, 5 runs (20 atoms, 196 k-points): from 8 s (1 step) to 16 s (4 steps) on 16 vCPUs (AMD EPYC), summing to 58 s.", "r²SCAN single point with band energies, 3 runs (20 atoms, 32 k-points, bands at 26 k-points): 10 to 13 s each on 4 vCPUs (AMD EPYC), summing to 36 s.", "Together these used 18 vCPU-minutes."]}}